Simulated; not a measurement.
{"material": "amorphous SiO₂/largely crystalline HfO₂ with an oxide layer of Zr", "family": "dipole layers between amorphous silica and largely crystalline hafnia", "design": {"dopant": "Zr", "codopant": null, "share": 50}, "added_cations_1e14_per_cm2": {"Zr": 7.26}, "method": "Learned potentials made this structure. NEP89 quenched the two films, and PET-MAD relaxed them, and then, with every mass set to 25 u, melted the middle of the stack at 5000 K, held it at 3200 K for 4.5 ps, cooled it to 1400 K in 9 ps and then to 100 K, and relaxed it. r²SCAN at 500 eV (PAW, Γ point, dipole correction) then relaxed it for up to 12 steps, towards 0.12 eV/Å. Atoms tagged 0 stayed where the potentials put them, and those tagged 2 moved as one body. The undoped stacks' and crystalline oxides' values were calculated beforehand in the DFT code, with the same PAW files. A threshold shift is the vacuum step of a blank, which is the same stack with a layer of HfO₂, less this stack's.", "check_against_measurements": "This method missed its check: for six elements, differences between mean shifts were 0.32 V off, where 0.25 was allowed and predicting no change gives 0.44. That supports a large change's direction, and not its size. The other quantities are unchecked. No measured shift was compared for Zr.", "limits": "There is no silicon channel, gate metal or fixed charge, and the layer was put at the interface by hand. The potentials have no explicit long-range electrostatics. PET-MAD's energies favour large dipoles more than r²SCAN's do, so it probably exaggerates differences between layers. The slab's free faces can set its gap. The melt's height is fixed by an assumed volume for each oxide, which the added thickness mostly repeats.", "note": "This is one small glass. Its step scatters from glass to glass by 0.6 to 1.2 V, depending on the layer, so only the mean of many is a prediction. A state's shares are as the DFT code divides it among the atoms, and another division would give other shares.", "zero_of_the_shifts": "The blank only adds HfO₂ to HfO₂, which should shift nothing, yet its vacuum step lies 0.26 ± 0.05 V from that of the stack with no layer, for an unknown cause. So the zero of these shifts is unsure by about that much, and those from the blank were mostly more negative than the measured ones. This layer's mean shift is negative from the blank and positive from the stack with no layer, so the calculation doesn't show which way it moves a threshold.", "threshold_shift_of_all_cells_V": {"mean": -0.075, "standard_error": 0.065, "cells": 125, "mean_from_the_stack_with_no_layer": 0.199}, "r2SCAN": {"vacuum_step_hafnia_less_silica_eV": -1.389, "slab_gap_eV": 4.113, "highest_filled_state_shares": {"O": 0.95, "Si": 0.0, "Hf": 0.05, "Zr": 0.0}, "lowest_empty_state_shares": {"O": 0.36, "Si": 0.0, "Hf": 0.23, "Zr": 0.4}, "threshold_shift_V": -0.16, "largest_force_left_eV_per_angstrom": 0.089, "dopants": {"Zr": {"effective_coordination_number": 4.75, "oxygen_bond_angstrom": 2.033, "share_of_its_oxygens_on_Si": 0.48, "share_of_its_oxygens_on_Hf": 0.52}}, "Si_O_Si_bridges": 39, "oxygens_on_one_Si": 18, "O_O_bonds": 0}, "structure_from_the_learned_potentials": {"cell_angstrom": [10.5, 10.5, 29.0], "elements": "O O Si O O O O O O O Si O O O Si Si O O Si Si O O Si Si O O Si O Si Si O Si Si Si Si Si O Si Si O Si O Si O O O O O Si O O O O O O Si O O O O O O O Si O O Si O O O O O Hf O O Hf O O O O O Hf Hf Hf O Hf O O O O Hf O O O Hf O O Hf Hf O O O O O O O Hf O O O Hf Hf Hf O O O O O O O O Hf O O O Hf Hf Hf O Hf O Hf O O Hf O O O O Hf Hf Hf O O O O O O Zr Zr O Zr Zr O Zr O O O O O O O O Zr O Zr O Zr", "tags": "010111010010110100001001011111000111000000000101000011110111110111111000211212212211112222212211112211211212211121122121221121121222211211221221111111111111111111111111", "positions_angstrom": [[8.918, 8.432, 8.24], [0.869, 9.377, 12.945], [9.775, 1.052, 7.006], [7.504, 9.854, 9.908], [9.646, 8.728, 10.93], [5.625, 0.492, 11.341], [4.837, 8.443, 7.838], [8.185, 6.013, 13.488], [6.283, 1.078, 8.454], [0.777, 1.049, 6.419], [4.726, 0.759, 12.689], [5.702, 6.305, 5.41], [0.509, 0.614, 10.95], [4.758, 6.926, 9.886], [7.134, 6.383, 6.282], [8.927, 8.461, 15.156], [3.78, 4.45, 5.155], [2.109, 9.531, 5.294], [1.842, 8.138, 6.136], [5.511, 2.351, 7.808], [5.741, 7.488, 13.143], [2.535, 3.349, 7.108], [4.111, 5.93, 5.805], [9.462, 4.334, 10.154], [6.579, 3.515, 7.585], [2.458, 6.268, 14.099], [0.367, 1.642, 9.757], [2.148, 6.992, 10.0], [9.054, 4.785, 14.004], [8.453, 8.539, 9.819], [4.159, 5.885, 7.429], [8.142, 3.76, 7.308], [2.794, 3.078, 8.678], [1.24, 5.854, 13.105], [1.608, 5.509, 10.292], [10.142, 8.475, 12.452], [8.94, 2.442, 6.707], [2.239, 0.499, 5.992], [9.228, 8.556, 6.649], [8.087, 7.658, 5.88], [5.133, 6.892, 8.272], [8.111, 5.044, 6.282], [3.501, 2.99, 5.844], [4.367, 2.756, 8.877], [4.866, 2.257, 6.334], [1.856, 1.88, 9.17], [2.849, 6.98, 5.486], [10.137, 7.375, 15.437], [3.508, 9.333, 8.167], [3.264, 0.193, 7.273], [6.653, 6.576, 7.824], [2.259, 8.384, 7.704], [7.608, 7.286, 10.393], [0.021, 5.539, 9.967], [1.882, 5.098, 11.834], [5.133, 2.584, 15.175], [0.204, 7.961, 6.192], [2.413, 4.431, 9.433], [7.51, 1.975, 10.634], [3.388, 7.983, 12.058], [3.343, 1.388, 12.196], [2.22, 9.203, 15.262], [8.663, 4.085, 8.818], [6.692, 0.712, 10.051], [3.441, 9.315, 9.792], [8.367, 4.593, 11.303], [3.452, 7.807, 10.483], [5.559, 1.939, 13.628], [0.242, 6.98, 12.545], [9.102, 10.183, 6.397], [2.8, 1.732, 5.061], [9.939, 0.973, 8.626], [10.394, 7.98, 23.512], [2.613, 8.992, 17.79], [3.718, 5.041, 17.837], [6.894, 2.732, 23.514], [0.127, 9.95, 18.349], [1.647, 4.026, 23.886], [3.394, 1.257, 22.125], [5.19, 10.309, 20.147], [10.393, 9.232, 21.928], [3.394, 2.731, 23.512], [3.523, 10.243, 16.337], [10.497, 3.933, 19.815], [1.564, 5.168, 20.286], [3.103, 5.219, 15.975], [8.644, 1.587, 23.939], [3.394, 6.508, 22.127], [6.895, 6.507, 22.126], [8.643, 9.276, 23.886], [8.645, 5.395, 22.414], [8.264, 7.629, 19.99], [10.395, 6.51, 22.123], [1.643, 1.585, 23.937], [0.886, 8.627, 16.705], [10.098, 1.956, 19.086], [1.572, 1.172, 16.587], [10.218, 8.504, 19.83], [3.394, 7.981, 23.514], [5.144, 1.585, 23.938], [9.688, 4.456, 18.063], [8.919, 8.736, 13.547], [10.394, 1.258, 22.126], [6.985, 5.496, 17.747], [4.685, 6.433, 15.495], [5.145, 6.835, 23.938], [6.945, 9.19, 19.82], [6.893, 9.231, 21.93], [10.393, 3.982, 21.932], [4.934, 1.386, 16.316], [5.446, 1.32, 18.519], [10.486, 5.808, 16.797], [6.896, 7.98, 23.513], [1.855, 0.167, 20.308], [7.322, 2.258, 18.31], [5.14, 4.026, 23.887], [8.641, 4.027, 23.888], [1.256, 4.215, 16.236], [6.894, 1.258, 22.126], [5.915, 7.704, 18.825], [8.647, 6.835, 23.939], [5.144, 0.145, 22.413], [3.805, 3.479, 15.116], [8.69, 5.024, 20.322], [3.394, 3.981, 21.928], [1.479, 1.213, 18.641], [7.016, 5.972, 19.686], [1.643, 0.145, 22.411], [1.637, 8.066, 20.106], [5.144, 5.395, 22.414], [5.144, 9.275, 23.887], [8.643, 0.146, 22.413], [6.894, 3.98, 21.93], [9.156, 2.055, 16.452], [3.134, 9.267, 19.751], [1.642, 9.276, 23.884], [10.243, 7.367, 18.12], [6.992, 10.258, 18.096], [3.394, 9.23, 21.929], [10.394, 2.731, 23.514], [3.483, 4.344, 19.649], [1.643, 5.396, 22.414], [1.643, 6.835, 23.938], [10.339, 3.005, 10.438], [4.356, 10.076, 13.749], [4.922, 8.909, 16.167], [6.417, 3.418, 15.681], [9.024, 4.805, 15.653], [7.834, 3.72, 17.022], [5.974, 7.301, 16.748], [8.709, 10.21, 20.1], [7.128, 3.146, 12.19], [4.04, 7.952, 13.936], [0.18, 4.797, 13.792], [0.435, 2.509, 15.59], [1.892, 3.035, 19.167], [7.563, 7.881, 15.797], [0.707, 1.874, 13.822], [5.164, 5.454, 20.307], [4.737, 2.8, 19.464], [9.487, 9.685, 16.118], [8.49, 3.31, 13.643], [3.541, 0.577, 18.318], [6.881, 6.347, 11.999], [5.885, 4.609, 12.06], [8.847, 0.649, 17.952], [1.773, 6.702, 16.666], [1.539, 0.651, 12.56]]}, "structure_after_r2SCAN": {"cell_angstrom": [10.5, 10.5, 29.0], "elements": "O O Si O O O O O O O Si O O O Si Si O O Si Si O O Si Si O O Si O Si Si O Si Si Si Si Si O Si Si O Si O Si O O O O O Si O O O O O O Si O O O O O O O Si O O Si O O O O O Hf O O Hf O O O O O Hf Hf Hf O Hf O O O O Hf O O O Hf O O Hf Hf O O O O O O O Hf O O O Hf Hf Hf O O O O O O O O Hf O O O Hf Hf Hf O Hf O Hf O O Hf O O O O Hf Hf Hf O O O O O O Zr Zr O Zr Zr O Zr O O O O O O O O Zr O Zr O Zr", "tags": "010111010010110100001001011111000111000000000101000011110111110111111000211212212211112222212211112211211212211121122121221121121222211211221221111111111111111111111111", "positions_angstrom": [[8.918, 8.432, 8.24], [1.012, 9.378, 12.976], [9.775, 1.052, 7.006], [7.702, 9.932, 9.906], [9.792, 8.663, 10.925], [5.764, 0.308, 11.348], [4.837, 8.443, 7.838], [8.456, 5.916, 13.558], [6.283, 1.078, 8.454], [0.777, 1.049, 6.419], [5.017, 0.621, 12.769], [5.702, 6.305, 5.41], [0.52, 0.61, 10.958], [4.779, 6.93, 9.876], [7.134, 6.383, 6.282], [9.264, 8.292, 15.149], [3.78, 4.45, 5.155], [2.109, 9.531, 5.294], [1.842, 8.138, 6.136], [5.511, 2.351, 7.808], [5.989, 7.559, 13.116], [2.535, 3.349, 7.108], [4.111, 5.93, 5.805], [9.52, 4.356, 10.114], [6.579, 3.515, 7.585], [2.774, 6.13, 14.007], [0.372, 1.632, 9.758], [2.189, 7.044, 10.028], [9.354, 4.666, 13.975], [8.55, 8.553, 9.837], [4.159, 5.885, 7.429], [8.142, 3.76, 7.308], [2.794, 3.078, 8.678], [1.506, 5.789, 13.048], [1.683, 5.538, 10.249], [10.344, 8.412, 12.428], [8.94, 2.442, 6.707], [2.239, 0.499, 5.992], [9.228, 8.556, 6.649], [8.087, 7.658, 5.88], [5.133, 6.892, 8.272], [8.111, 5.044, 6.282], [3.501, 2.99, 5.844], [4.367, 2.756, 8.877], [4.866, 2.257, 6.334], [1.878, 1.881, 9.209], [2.849, 6.98, 5.486], [10.509, 7.227, 15.364], [3.508, 9.333, 8.167], [3.264, 0.193, 7.273], [6.653, 6.576, 7.824], [2.259, 8.384, 7.704], [7.678, 7.331, 10.417], [0.091, 5.551, 9.944], [2.079, 5.05, 11.738], [5.584, 2.466, 15.172], [0.204, 7.961, 6.192], [2.438, 4.482, 9.333], [7.455, 2.027, 10.621], [3.531, 8.056, 12.05], [3.59, 1.208, 12.345], [2.761, 8.906, 15.175], [8.663, 4.085, 8.818], [6.753, 0.7, 10.043], [3.459, 9.343, 9.79], [8.465, 4.644, 11.282], [3.518, 7.834, 10.478], [5.895, 1.848, 13.596], [0.544, 6.962, 12.506], [9.102, 10.183, 6.397], [2.8, 1.732, 5.061], [9.939, 0.973, 8.626], [10.937, 7.684, 23.43], [2.943, 8.944, 17.726], [4.234, 4.95, 17.763], [7.437, 2.436, 23.432], [0.58, 9.768, 18.265], [2.19, 3.73, 23.804], [3.937, 0.961, 22.043], [5.721, 10.093, 20.091], [10.936, 8.936, 21.846], [3.937, 2.435, 23.43], [4.032, 10.109, 16.227], [11.028, 3.676, 19.721], [2.103, 4.897, 20.202], [3.53, 5.103, 15.925], [9.187, 1.291, 23.857], [3.937, 6.212, 22.045], [7.438, 6.211, 22.044], [9.186, 8.98, 23.804], [9.188, 5.099, 22.332], [8.81, 7.41, 19.917], [10.938, 6.214, 22.041], [2.186, 1.289, 23.855], [1.309, 8.485, 16.606], [10.643, 1.736, 19.017], [2.085, 0.921, 16.474], [10.736, 8.307, 19.748], [3.937, 7.685, 23.432], [5.687, 1.289, 23.856], [10.211, 4.262, 17.984], [9.131, 8.581, 13.544], [10.937, 0.962, 22.044], [7.476, 5.294, 17.733], [5.006, 6.41, 15.422], [5.688, 6.539, 23.856], [7.468, 8.963, 19.752], [7.436, 8.935, 21.848], [10.936, 3.686, 21.85], [5.447, 1.235, 16.266], [5.96, 1.076, 18.47], [10.912, 5.655, 16.711], [7.438, 7.684, 23.431], [2.382, -0.114, 20.225], [7.829, 2.048, 18.249], [5.683, 3.73, 23.805], [9.184, 3.731, 23.806], [1.703, 4.09, 16.124], [7.437, 0.962, 22.045], [6.385, 7.465, 18.874], [9.19, 6.539, 23.857], [5.687, -0.151, 22.332], [4.244, 3.339, 15.142], [9.217, 4.769, 20.241], [3.937, 3.685, 21.846], [2.026, 0.933, 18.558], [7.545, 5.755, 19.666], [2.186, -0.151, 22.329], [2.164, 7.799, 19.994], [5.687, 5.099, 22.332], [5.686, 8.979, 23.805], [9.186, -0.15, 22.331], [7.437, 3.684, 21.848], [9.66, 1.891, 16.412], [3.655, 8.976, 19.645], [2.185, 8.98, 23.802], [10.71, 7.22, 18.022], [7.53, 10.043, 18.055], [3.937, 8.934, 21.847], [10.937, 2.435, 23.432], [4.007, 4.122, 19.547], [2.186, 5.1, 22.332], [2.186, 6.539, 23.857], [10.358, 3.009, 10.413], [4.77, 10.006, 13.945], [5.408, 8.799, 16.536], [6.877, 3.304, 15.63], [9.42, 4.635, 15.617], [8.308, 3.533, 16.996], [6.347, 7.074, 16.772], [9.24, 9.986, 20.063], [7.279, 3.174, 12.218], [4.221, 7.827, 13.888], [0.465, 4.734, 13.721], [0.943, 2.331, 15.597], [2.433, 2.786, 19.02], [7.936, 7.702, 15.842], [1.016, 1.841, 13.774], [5.694, 5.178, 20.24], [5.262, 2.594, 19.349], [9.881, 9.53, 16.055], [8.777, 3.228, 13.529], [4.076, 0.389, 18.233], [7.141, 6.362, 12.094], [6.066, 4.673, 12.237], [9.336, 0.463, 17.894], [2.198, 6.562, 16.598], [1.714, 0.598, 12.463]]}, "run_times": ["melt and quench of 2 cells with the learned potential PET-MAD, 64 runs (168 atoms): 2,068 to 5,684 s each on 4 vCPUs (AMD EPYC, Intel Xeon).", "r²SCAN relaxation, 127 runs (168 atoms): 86 to 1,013 s each on 16 vCPUs (AMD EPYC, Intel Xeon).", "HSE06 single point, 4 runs (168 atoms): 453 to 601 s each on 16 vCPUs (AMD EPYC)."]}